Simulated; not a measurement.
{"material": "W(110) on AlF₃(11−20) (rhombohedral trifluoride structure)", "family": "metal films on oxides and halides", "design": {"metal": "W(110)", "substrate": "AlF3(11-20)"}, "interface": "W(110) on AlF₃(11−20) (rhombohedral trifluoride structure)", "metal_structure": "bcc", "model": "A clean film on a clean face, at 0 K. It is strained to a common cell with at least six of its atoms to a layer, and never to a smaller one or a multiple of that, even where the two lattices match, so it usually meets the face at many different sites. The work of adhesion is the work to part them, or twice the metal's surface energy if that is less. The contact angle follows from it by the Young–Dupré equation.", "method": "r²SCAN+rVV10 with PAW at 450 eV, in the DFT code. The learned potential PET-MAD searched for the face's reconstruction and the film's placing, and DFT relaxed the lowest that it found, with the ceramic's lower half held and the film's outer layers rigid. There is no dipole correction. Each material's crystal and surface energy, and an insulator's band edges, were calculated once beforehand, and aren't among this design's timed runs.", "check_against_measurements": {"summary": "The work of adhesion was compared with published wetting, mostly read at second hand (Harding 1970, Ogino 1973, Li 1992, Gladkikh 2015, and others). Nearly all is of liquid drops, whose works were divided by 0.78, the median ratio of the liquids' measured tensions to the calculated surface energies. On 46 pairs, changes were 0.73 J/m² off, against 0.84 for predicting none, but changes of substrate alone were no better than predicting none, and Fe, Co and Ni on silica came out about 1 J/m² too low. So the least change is supported only for a change of metal. A single contact angle, fitted to all pairs, does better, at 0.60. Pairs that reacted in the laboratory were left out, though some are allowed here, such as Ti on MgO. The angle was not scored, and the height and the barrier are unchecked. Three pairs that were found later, on Y₂O₃ and BaTiO₃, were missed by 0.4 to 0.6 J/m², and leave those figures nearly as they are. Only 16 of the listed crystals were compared, so the rest are unchecked, as are films of Sb, Bi and compounds.", "properties": {"work of adhesion": {"bar": "missed, with an error in a change of 0.73 J/m² where at most 0.45 was allowed, and 73% of signs right where 80% were needed", "least_change_taken_as_resolved": "0.8 J/m²"}}, "failed": {"a work of adhesion's change between two substrates": "an error in a change of 0.68 J/m², against a bar of 0.45 and 0.60 for predicting no change"}}, "work_of_adhesion_J_per_m2": 0.64, "work_to_part_J_per_m2": 0.64, "work_to_part_before_sides_relax_J_per_m2": 1.42, "work_to_part_by_PET_MAD_J_per_m2": 0.22, "given_back_as_sides_relax_J_per_m2": {"film": 0.05, "ceramic": 0.73}, "contact_angle_degrees": 147, "metal_surface_energy_J_per_m2": 3.91, "ceramic_surface_energy_mean_of_both_faces_J_per_m2": 1.27, "first_layer_above_highest_ceramic_atom_angstrom": 2.04, "first_layer_to_nearest_ceramic_atom": {"W–F": {"least_angstrom": 2.09, "mean_angstrom": 2.83, "film_atoms": 10, "film_atoms_near_the_least": 4, "near_means_within_angstrom": 0.35}, "W–Al": {"least_angstrom": 3.18, "mean_angstrom": 3.49, "film_atoms": 10, "film_atoms_near_the_least": 5, "near_means_within_angstrom": 0.35}}, "in_the_top_angstrom_of_a_cell_of_the_bare_face": "3 F", "area_angstrom2": 69.3, "film_principal_strains": [0.019, -0.0382], "angle_as_laid_between_film_shortest_in_plane_bond_and_face_shortest_repeat_degrees": 15.2, "k_mesh": [3, 3, 1], "electron_barrier_with_HSE06_edges_eV": 3.05, "ceramic_HSE06_gap_on_its_mesh_eV": 10.71, "barrier_range_over_the_middle_atoms_eV": 0.78, "barrier_definition": "The bulk's HSE06 conduction edge, lined up on the electrostatic potential at the slab's middle atoms, less the slab's r²SCAN+rVV10 Fermi level. The range is the span of those atoms' line-ups. That span is between single sites of a thin, relaxed slab, and isn't the mean's error. In 173 test designs the innermost atoms alone moved the mean by at most about 0.25 eV.", "bulk_HSE06_and_r2SCAN_edges_seconds_on_16_CPUs": 45, "crystals": ["AlF₃ is indexed in R-3c, with a = 4.802 Å, c = 12.491 Å, as DFT relaxed it. It started from the Crystallography Open Database's entry 1000467, which PET-MAD relaxed first."], "structure_relaxed_by_PET_MAD": {"cell_angstrom": [[-6.65, 4.994, 0.0], [-7.217, -4.994, 0.0], [0.0, 0.0, 29.423]], "elements": ["F", "F", "F", "F", "F", "F", "Al", "Al", "Al", "Al", "F", "F", "F", "F", "F", "F", "F", "F", "F", "F", "F", "F", "Al", "Al", "Al", "Al", "F", "F", "F", "F", "F", "F", "F", "F", "F", "F", "F", "F", "Al", "Al", "Al", "Al", "F", "F", "F", "F", "F", "F", "F", "F", "F", "F", "F", "F", "Al", "Al", "Al", "Al", "F", "F", "F", "F", "F", "F", "W", "W", "W", "W", "W", "W", "W", "W", "W", "W", "W", "W", "W", "W", "W", "W", "W", "W", "W", "W", "W", "W", "W", "W", "W", "W", "W", "W", "W", "W", "W", "W", "W", "W", "W", "W", "W", "W", "W", "W"], "positions_angstrom": [[-3.936, 0.872, 5.5], [-10.87, 0.872, 5.5], [-6.182, 4.122, 5.5], [-6.466, -0.872, 5.5], [-1.734, 0.0, 6.392], [-8.668, 0.0, 6.392], [-6.637, 4.937, 6.85], [-6.921, -0.057, 6.85], [-3.481, 0.057, 6.85], [-10.415, 0.057, 6.85], [-5.201, -0.0, 7.476], [-12.135, -0.0, 7.476], [-7.426, -3.464, 7.646], [-7.142, 1.531, 7.646], [-10.193, -1.53, 7.646], [-3.259, -1.53, 7.646], [-7.367, -1.031, 8.249], [-7.084, 3.963, 8.249], [-3.035, 1.031, 8.248], [-9.968, 1.031, 8.248], [-5.059, 2.497, 8.707], [-5.343, -2.497, 8.707], [-10.549, -2.469, 9.167], [-3.616, -2.469, 9.167], [-7.069, -2.525, 9.167], [-6.786, 2.47, 9.167], [-8.809, -2.497, 9.636], [-8.526, 2.497, 9.636], [-6.526, 0.996, 10.129], [-6.81, -3.998, 10.129], [-10.808, -0.996, 10.129], [-3.874, -0.996, 10.129], [-3.721, 1.504, 10.656], [-10.678, 1.528, 10.664], [-6.408, 3.45, 10.656], [-6.696, -1.491, 10.611], [-1.75, -0.029, 11.227], [-8.686, 0.097, 11.092], [-6.633, 4.949, 11.57], [-6.952, 0.038, 11.537], [-3.516, -0.01, 11.597], [-10.4, 0.01, 11.583], [-5.248, -0.047, 12.064], [-12.119, -0.059, 12.067], [-7.39, -3.503, 12.466], [-7.104, 1.536, 12.587], [-10.083, -1.548, 12.52], [-3.322, -1.537, 12.577], [-7.458, -1.0, 12.893], [-6.978, 4.031, 13.148], [-3.255, 0.958, 13.127], [-10.039, 0.957, 13.133], [-4.968, 2.68, 13.829], [-5.422, -2.779, 13.722], [-10.416, -2.489, 14.021], [-3.651, -2.503, 14.052], [-7.133, -2.421, 13.83], [-6.761, 2.503, 14.1], [-8.695, -3.011, 14.366], [-8.551, 2.528, 14.443], [-10.074, -1.059, 14.968], [-4.115, -1.084, 14.975], [-6.503, 1.022, 14.991], [-7.02, -1.358, 15.167], [-13.811, 3.675, 17.238], [-10.997, 3.693, 17.14], [-17.43, 1.224, 17.298], [-14.665, 1.19, 17.284], [-11.889, 1.209, 17.248], [-9.143, 1.217, 17.29], [-12.967, 6.221, 17.129], [-15.446, -1.296, 17.249], [-12.755, -1.274, 17.222], [-16.662, 3.713, 17.12], [-14.788, 4.945, 19.424], [-12.022, 4.943, 19.419], [-18.397, 2.452, 19.428], [-15.62, 2.458, 19.442], [-12.836, 2.46, 19.437], [-10.074, 2.45, 19.427], [-7.295, 2.454, 19.424], [-16.47, -0.054, 19.445], [-13.689, -0.044, 19.443], [-10.916, -0.053, 19.427], [-13.822, 3.698, 21.688], [-11.048, 3.698, 21.688], [-17.43, 1.201, 21.688], [-14.657, 1.201, 21.688], [-11.883, 1.201, 21.688], [-9.11, 1.201, 21.688], [-12.986, 6.195, 21.688], [-15.492, -1.296, 21.688], [-12.719, -1.296, 21.688], [-16.595, 3.698, 21.688], [-14.791, 4.947, 23.923], [-12.017, 4.947, 23.923], [-18.4, 2.45, 23.923], [-15.626, 2.45, 23.923], [-12.853, 2.45, 23.923], [-10.079, 2.45, 23.923], [-7.306, 2.45, 23.923], [-16.461, -0.048, 23.923], [-13.688, -0.048, 23.923], [-10.914, -0.048, 23.923]]}, "structure_relaxed_by_DFT": {"cell_angstrom": [[-6.65, 4.994, 0.0], [-7.217, -4.994, 0.0], [0.0, 0.0, 29.423]], "elements": ["F", "F", "F", "F", "F", "F", "Al", "Al", "Al", "Al", "F", "F", "F", "F", "F", "F", "F", "F", "F", "F", "F", "F", "Al", "Al", "Al", "Al", "F", "F", "F", "F", "F", "F", "F", "F", "F", "F", "F", "F", "Al", "Al", "Al", "Al", "F", "F", "F", "F", "F", "F", "F", "F", "F", "F", "F", "F", "Al", "Al", "Al", "Al", "F", "F", "F", "F", "F", "F", "W", "W", "W", "W", "W", "W", "W", "W", "W", "W", "W", "W", "W", "W", "W", "W", "W", "W", "W", "W", "W", "W", "W", "W", "W", "W", "W", "W", "W", "W", "W", "W", "W", "W", "W", "W", "W", "W", "W", "W"], "positions_angstrom": [[-3.936, 0.872, 5.5], [-10.87, 0.872, 5.5], [-6.182, 4.122, 5.5], [-6.466, -0.872, 5.5], [-1.734, 0.0, 6.392], [-8.668, 0.0, 6.392], [-6.637, 4.937, 6.85], [-6.921, -0.057, 6.85], [-3.481, 0.057, 6.85], [-10.415, 0.057, 6.85], [-5.201, -0.0, 7.476], [-12.135, -0.0, 7.476], [-7.426, -3.464, 7.646], [-7.142, 1.531, 7.646], [-10.193, -1.53, 7.646], [-3.259, -1.53, 7.646], [-7.367, -1.031, 8.249], [-7.084, 3.963, 8.249], [-3.035, 1.031, 8.248], [-9.968, 1.031, 8.248], [-5.059, 2.497, 8.707], [-5.343, -2.497, 8.707], [-10.549, -2.469, 9.167], [-3.616, -2.469, 9.167], [-7.069, -2.525, 9.167], [-6.786, 2.47, 9.167], [-8.809, -2.497, 9.636], [-8.526, 2.497, 9.636], [-6.526, 0.996, 10.129], [-6.81, -3.998, 10.129], [-10.808, -0.996, 10.129], [-3.874, -0.996, 10.129], [-3.719, 1.49, 10.63], [-10.668, 1.5, 10.635], [-6.412, 3.469, 10.63], [-6.695, -1.48, 10.587], [-1.754, -0.026, 11.211], [-8.688, 0.082, 11.071], [-6.637, 4.956, 11.58], [-6.96, 0.048, 11.546], [-3.512, -0.006, 11.631], [-10.393, -0.017, 11.621], [-5.255, -0.042, 12.046], [-12.124, -0.052, 12.043], [-7.387, -3.485, 12.428], [-7.101, 1.556, 12.556], [-10.113, -1.554, 12.554], [-3.333, -1.533, 12.571], [-7.468, -0.998, 12.864], [-6.99, 4.049, 13.117], [-3.269, 0.985, 13.12], [-10.02, 0.981, 13.095], [-4.986, 2.742, 13.812], [-5.418, -2.771, 13.654], [-10.437, -2.51, 14.154], [-3.657, -2.516, 14.075], [-7.121, -2.411, 13.806], [-6.761, 2.536, 14.073], [-8.661, -3.009, 14.341], [-8.542, 2.57, 14.42], [-10.0, -0.984, 14.916], [-4.137, -1.066, 14.92], [-6.488, 1.055, 14.932], [-6.96, -1.325, 15.113], [-13.808, 3.687, 17.193], [-11.006, 3.719, 17.091], [-17.435, 1.245, 17.183], [-14.647, 1.199, 17.197], [-11.86, 1.215, 17.17], [-9.137, 1.217, 17.208], [-12.98, 6.229, 17.081], [-15.484, -1.278, 17.193], [-12.76, -1.266, 17.149], [-16.651, 3.704, 17.064], [-14.792, 4.955, 19.352], [-12.02, 4.954, 19.354], [-18.401, 2.458, 19.346], [-15.632, 2.464, 19.364], [-12.837, 2.463, 19.357], [-10.075, 2.455, 19.357], [-7.298, 2.458, 19.357], [-16.471, -0.052, 19.371], [-13.688, -0.031, 19.365], [-10.92, -0.039, 19.354], [-13.822, 3.706, 21.614], [-11.049, 3.706, 21.614], [-17.431, 1.209, 21.614], [-14.658, 1.209, 21.614], [-11.884, 1.209, 21.614], [-9.111, 1.209, 21.614], [-12.987, 6.203, 21.614], [-15.493, -1.288, 21.614], [-12.719, -1.288, 21.614], [-16.596, 3.706, 21.614], [-14.792, 4.955, 23.85], [-12.018, 4.955, 23.85], [-18.4, 2.458, 23.85], [-15.627, 2.458, 23.85], [-12.853, 2.458, 23.85], [-10.08, 2.458, 23.85], [-7.306, 2.458, 23.85], [-16.462, -0.039, 23.85], [-13.688, -0.039, 23.85], [-10.915, -0.039, 23.85]]}, "run_times": ["search of a film's placings with PET-MAD (104 atoms): 143 s on 16 vCPUs (AMD EPYC).", "r²SCAN+rVV10 relaxation of a slab, 6 runs (40 to 104 atoms): 26 to 868 s each on 16 vCPUs (AMD EPYC, Intel Xeon).", "r²SCAN+rVV10 levels of a slab (104 atoms): 47 s on 16 vCPUs (AMD EPYC)."]}